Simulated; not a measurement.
{"formula": "Ho2NiSn6", "space_group": "Cmmm", "property": "Bader charges", "method": {"name": "r²SCAN, with Bader's analysis of the density", "program": "our DFT code", "known_error": "In our tests on ten compounds of lanthanides with 4f in the core, our DFT code's charge on the lanthanide was 0.03 to 0.08 e higher than VASP's, and no other element's differed by more."}, "notes": ["Sites are numbered by element in the order of the structure's list, and are given only where an element's atoms differ by 0.05 e or more.", "A Bader charge is not an oxidation state: in a salt it's usually smaller, and in an alloy it also counts how the atoms share the space.", "Our own script averages the atoms' charges, and gives any maximum of the density on a bond between two like atoms of a non-metal or metalloid to those atoms.", "Electrons between the atoms, as in an electride, count as an atom's unless the density has a maximum there.", "The values leave out spin–orbit coupling.", "The remaining notes are on the crystal's structure and ground state.", "Ho is calculated as trivalent, with its 4f electrons held in the core, so their moment and levels are left out. Its PAW file is pslibrary's, regenerated with an added f projector that was set by agreement with VASP.", "The ground state's values with spin–orbit coupling are our DFT code's without it, plus the changes that VASP finds in r²SCAN, since our DFT code can't add it with our PAW files that hold 4f electrons in the core."], "caution": "The crystal's structure or ground state is in some doubt; see the notes after the results.", "values": {"mean_charges_e": {"Ho": 1.45, "Ni": -0.53, "Sn": -0.39}, "charges_of_unlike_sites_e": {"Sn1": -0.13, "Sn2": -0.12, "Sn3": -0.94}, "mean_basin_volumes_Å3": {"Ho": 18.0, "Ni": 15.0, "Sn": 27.3}}, "structure": {"cell": {"a": 4.317, "b": 22.728, "c": 4.376}, "sites": [["Ho", "4i", 0, 0.1758, 0], ["Ni", "2c", 0.5, 0, 0.5], ["Sn", "4i", 0, 0.4316, 0], ["Sn", "4j", 0, 0.0693, 0.5], ["Sn", "4j", 0, 0.2937, 0.5]], "relaxed_in": "r²SCAN", "starting_structure": "a calculated one from the Open Quantum Materials Database"}, "ground_state": {"method": "r²SCAN", "program": "our DFT code", "energy_above_hull_meV_per_atom": 0, "magnetic_order_without_4f_moments": "none"}, "notes_on_the_results": {"notes": ["The remaining notes are on the crystal's structure and ground state.", "Learned potentials relaxed some other structures of this formula and put them higher, and DFT didn't calculate them, so one may still be lower."]}, "run_times": {"this_property": ["Our DFT code, r²SCAN single point with Bader charges (9 atoms, 480 k-points): 41 s on 4 vCPUs (AMD EPYC)."]}}